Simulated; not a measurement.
{"formula": "Bi2TiO5", "space_group": "Pnma", "property": "dielectric response", "method": {"name": "r²SCAN perturbation theory, at 0 K", "program": "dft", "known_error": "In our tests of r²SCAN on salts of Pb or Bi, without spin–orbit coupling, the static permittivity was typically 17% from the measured one and up to 68% (12 crystals), and no electronic permittivity under 10 was compared with a measurement."}, "notes": ["The indices and the reflectance, at normal incidence, hold well below the gap and above the vibrations, and the polarisability is by Clausius and Mossotti's relation. A single permittivity is a mean over directions, and the single index and the reflectance follow from the mean electronic permittivity. The principal indices are listed lowest first, and the birefringence is their spread.", "Tensors have x along a and y in the plane of a and b, and a Born tensor is that of the atom at its site's listed position, with a row for each direction of the field. An element's sites are numbered in the structure's order.", "The listed frequencies are harmonic, at Γ and transverse, with each degenerate set given once, and a negative one is imaginary. Stability away from Γ wasn't calculated.", "The remaining notes are on the crystal's structure and ground state.", "With spin–orbit coupling a gap in r²SCAN is usually too narrow, so it needn't be nearer the real one than the gap without."], "caution": "Some of these results are doubtful; see the notes after them.", "values": {"static_permittivity": 38.0, "electronic_permittivity": 5.32, "ionic_permittivity": 32.6, "refractive_index": 2.31, "principal_refractive_indices": [2.218, 2.315, 2.384], "birefringence": 0.166, "reflectance_below_the_gap": 0.156, "electronic_polarisability_Å3_per_formula_unit": 17.2, "static_permittivity_tensor": [[26.0, 0, 0], [0, 66.5, 0], [0, 0, 21.4]], "electronic_permittivity_tensor": [[5.36, 0, 0], [0, 5.68, 0], [0, 0, 4.92]], "born_charges_e": [{"site": "Bi1", "mean": 4.56, "tensor": [[4.58, 0, -0.28], [0, 5.39, 0], [-0.65, 0, 3.72]]}, {"site": "Bi2", "mean": 4.4, "tensor": [[4.21, 0, 0.44], [0, 5.06, 0], [-0.15, 0, 3.94]]}, {"site": "Ti", "mean": 4.79, "tensor": [[4.73, 0, 0.59], [0, 5.36, 0], [1.24, 0, 4.28]]}, {"site": "O1", "mean": -2.56, "tensor": [[-2.51, 0, -0.05], [0, -1.96, 0], [0.44, 0, -3.2]]}, {"site": "O2", "mean": -2.85, "tensor": [[-4.63, 0, -1.08], [0, -2.29, 0], [-1.52, 0, -1.62]]}, {"site": "O3", "mean": -2.8, "tensor": [[-1.81, 0, -0.47], [0, -3.51, 0], [-0.2, 0, -3.07]]}, {"site": "O4", "mean": -2.76, "tensor": [[-1.73, 0, 0.1], [0, -4.55, 0], [0.43, 0, -2.0]]}, {"site": "O5", "mean": -2.8, "tensor": [[-2.85, 0, 0.71], [0, -3.49, 0], [0.23, 0, -2.05]]}], "infrared_active_frequencies_cm-1": [38, 40, 47, 54, 84, 95, 101, 104, 121, 136, 153, 167, 172, 188, 192, 209, 237, 256, 278, 294, 301, 332, 371, 389, 401, 424, 437, 438, 464, 469, 550, 592, 605, 665, 668, 787, 815], "permittivity_that_each_adds": [1.53, 4.07, 0.85, 0.15, 1.12, 0.46, 1.19, 3.83, 0.33, 0.43, 0.3, 2.1, 7.6, 0.65, 0.42, 3.13, 0.57, 0.08, 0.0, 0.01, 1.57, 0.18, 0.01, 0.01, 0.31, 0.01, 0.1, 0.34, 0.12, 0.01, 0.06, 0.37, 0.54, 0.0, 0.03, 0.14, 0.02], "other_optical_frequencies_cm-1": [-18, 10, 22, 38, 42, 47, 53, 54, 57, 59, 77, 80, 89, 98, 117, 121, 124, 129, 138, 158, 165, 167, 174, 176, 177, 189, 213, 215, 217, 220, 235, 272, 292, 293, 311, 337, 363, 367, 399, 400, 403, 409, 410, 414, 424, 484, 503, 552, 553, 554, 595, 614, 652, 688, 764, 815], "highest_polar_longitudinal_frequency_cm-1": 844}, "structure": {"cell": {"a": 11.313, "b": 3.913, "c": 11.049}, "sites": [["Bi", "4c", 0.0807, 0.25, 0.2168], ["Bi", "4c", 0.1386, 0.25, 0.552], ["Ti", "4c", 0.2101, 0.25, 0.8639], ["O", "4c", 0.0107, 0.25, 0.3976], ["O", "4c", 0.0609, 0.25, 0.8159], ["O", "4c", 0.2546, 0.25, 0.0293], ["O", "4c", 0.2525, 0.25, 0.3725], ["O", "4c", 0.3134, 0.25, 0.7308]], "relaxed_in": "r²SCAN", "starting_structure": "a calculated one from the Alexandria database"}, "ground_state": {"method": "r²SCAN", "program": "dft", "energy_above_hull_meV_per_atom": 37, "magnetic_order": "none"}, "notes_on_the_results": {"notes": ["The k-mesh may be coarse for the vibrations. It wasn't refined further, since a small error in their forces would change the static permittivity by under 4%.", "Of the 32.6 that the ions add to the mean permittivity, 7.60 comes from the vibration at 172 cm⁻¹ (kinetic energy 79% O and 18% Ti), 4.07 from that at 40 cm⁻¹ (88% Bi) and 3.83 from that at 104 cm⁻¹ (41% Ti, 29% Bi and 29% O).", "The lowest optical vibration's kinetic energy is 90% Bi, and the highest one's 75% O and 25% Ti.", "The lowest frequency is too near zero to tell whether the crystal would distort, since for such a vibration a real one under 20 cm⁻¹ can't be told from an imaginary one.", "By site, the lowest vibration's kinetic energy is 53% Bi1 and 37% Bi2.", "The structure's symmetry forbids piezoelectricity.", "The remaining notes are on the crystal's structure and ground state.", "Another structure of this formula, one from the Materials Project in space group Cmc2_1, lies 23 meV per atom below the crystal.", "The ground state's band edges weren't searched for again with spin–orbit coupling, so its gap with that may be too wide.", "Without spin–orbit coupling, a wide gap in r²SCAN of an oxide of Bi is typically within about 10% of the measured edge of absorption."]}, "run_times": {"this_property": ["r²SCAN DFPT Γ-point phonons, permittivity and Born charges with their ground state (32 atoms, 20 k-points, further k-points of its own for the field's response): 1.7 min on 16 vCPUs (AMD EPYC)."]}}